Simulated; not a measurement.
{"formula": "Cs2Ni(SO4)2·6H2O", "space_group": "P2_1/c", "property": "refractive index and optical absorption", "method": {"name": "r²SCAN+U by independent particles, moved to HSE06's gap, without excitons, local fields, phonons or spin–orbit coupling", "program": "dft", "known_error": "We have no test on magnets, and in our tests on 54 other crystals with direct gaps over 1.2 eV, it missed the refractive index measured below the gap by 3% on average."}, "notes": ["In a magnet one shift for all transitions is crude, and those within an ion's own shell, which colour many such crystals, are missing.", "The onsets share the error of HSE06's gap. In our tests on 44 magnetic insulators of 3d metals, HSE06 missed the measured gap, mostly an edge of absorption, by 0.7 eV on average, and was usually too wide.", "The remaining notes are on the crystal's structure and ground state.", "In our tests on oxides of divalent Mn or Ni, the gap in r²SCAN with a U was mostly too narrow, by up to 1.8 eV.", "r²SCAN+U can choose the wrong magnetic order, or give one to a crystal that really has none."], "caution": "The crystal's structure or ground state is in some doubt; see the notes after the results.", "structure": {"cell": {"a": 6.362, "b": 12.742, "c": 9.227, "beta": 106.95}, "sites": [["Cs", "4e", 0.3545, 0.1452, 0.6304], ["Ni", "2a", 0, 0, 0], ["H", "4e", 0.015, 0.681, 0.6491], ["H", "4e", 0.0735, 0.5942, 0.7744], ["H", "4e", 0.0845, 0.1282, 0.2347], ["H", "4e", 0.3145, 0.0976, 0.2079], ["H", "4e", 0.3078, 0.6384, 0.5234], ["H", "4e", 0.333, 0.5581, 0.404], ["S", "4e", 0.2588, 0.6456, 0.1037], ["O", "4e", 0.0122, 0.1071, 0.8313], ["O", "4e", 0.0586, 0.6825, 0.1412], ["O", "4e", 0.158, 0.1112, 0.158], ["O", "4e", 0.1978, 0.5782, 0.9675], ["O", "4e", 0.2942, 0.563, 0.499], ["O", "4e", 0.3864, 0.7374, 0.0786], ["O", "4e", 0.3984, 0.5836, 0.2331]], "relaxed_in": "r²SCAN+U (U = 2.4 eV on Ni)", "starting_structure": "a measured one from the Crystallography Open Database"}, "values": {"refractive_index_at_long_wavelengths": 1.52, "electronic_permittivity": 2.32, "refractive_index_at_589_nm": 1.53, "refractive_index_at_589_nm_by_polarisation": {"at 30° from a": 1.53, "along b": 1.53, "at 13° from c": 1.54}, "birefringence_at_long_wavelengths": 0.01, "birefringence_at_589_nm": 0.01, "abbe_number": 82, "onset_of_direct_absorption_at_1_per_μm_eV": 6.61, "onset_above_band_gap_eV": 0.25, "onset_of_direct_absorption_at_10_per_μm_eV": 8.98, "direct_absorption_at_589_nm_per_μm": 0, "efficiency_of_an_ideal_solar_cell_0.5_μm_thick_by_direct_absorption_percent": 0.0}, "measured": ["Measured: refractive index 1.5129 (at 589 nm, middle principal value, 298 K).", "Measured: refractive index 1.5162 (at 589 nm, greatest principal value, 298 K).", "Measured: refractive index 1.5137 (single crystal, at 656 nm, greatest principal value).", "Measured: refractive index 1.5087 (at 589 nm, least principal value, 298 K).", "Measured: size of the birefringence 0.0075 (monoclinic Tutton's salt, single crystal, at 589 nm)."], "ground_state": {"method": "r²SCAN+U", "program": "dft", "energy_above_hull_meV_per_atom": 0, "magnetic_order": "ferromagnetic", "kind_of_order_is_decided_in_this_method": false}, "notes_on_the_results": {"notes": ["Every transition is moved up by 1.40 eV, which makes the least direct gap 6.48 eV, as in HSE06. The band gap in HSE06 is 6.36 eV, and without a phonon or the flip of a spin nothing is absorbed between the two.", "The transition across r²SCAN+U's least direct gap, at Γ, is forbidden or nearly so: its Kane energy 2|p|²/m is under 0.01 eV. The first transition at that point whose mean Kane energy is 1 eV or more lies 1.85 eV higher.", "Some polarisation reaches 1 per μm at 6.57 eV, and at 6.77 eV all of them do, a spread of 0.20 eV. The first polarisation lies nearly perpendicular to the ab plane and the last at 6° from a, 79° apart. In between, the strongest absorption falls back to 1.5 per μm, at 6.70 eV.", "Up to 13 eV, the mean ε₂, smoothed by 0.1 eV, has a peak of 2.4 at 11.6 eV.", "The remaining notes are on the crystal's structure and ground state.", "The magnetic order is undecided, since the lowest states are too close to rank with confidence."]}, "run_times": {"this_property": ["HSE06 single point with band energies (62 atoms, 8 k-points, bands at 5 k-points, spin-polarised): 56 s on 32 vCPUs (AMD EPYC).", "r²SCAN+U single point with independent-particle optics (62 atoms, 63 k-points, 319 bands, k·p interpolation between the k-points, spin-polarised): 3.1 min on 16 vCPUs (AMD EPYC).", "r²SCAN+U single point with independent-particle optics (62 atoms, 63 k-points, 1 k-point for the optics, 117 empty bands, spin-polarised): 2.5 min on 16 vCPUs (Intel Xeon).", "Together these used 2.0 vCPU-hours."]}}